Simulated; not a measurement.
{"material": "amorphous Si₂₅Te₄₀Se₃₅", "nominal_atomic_percent": {"Se": 35.0, "Si": 25.0, "Te": 40.0}, "how_its_cells_were_made": "A learned potential (a NEP) cooled 6 melts of about 100 atoms (starting temperature 1200 K) at 0.7 K/ps, under 0.3 GPa, and another, PET-MAD, annealed them. VASP, in r²SCAN+rVV10 without spin, then relaxed each glass's atoms and volume at 0 K. The melts were cooled under a load, which was chosen to bring six trial glasses near their measured densities. So fast a quench leaves more disorder than a real glass has, and the composition may really crystallise or unmix.", "cell": "Number 3 of 6. One cell's values scatter about the glass's.", "atoms_in_the_cell": {"Se": 35, "Si": 25, "Te": 40}, "structure": {"method": "A learned potential's quench, last relaxed in r²SCAN+rVV10 by our DFT code.", "cubic_cell_side_angstrom": 15.213, "positions_angstrom": {"Se": [[12.82, 0.09, 6.62], [12.26, 14.25, 13.49], [12.97, 6.12, 4.7], [2.43, 10.8, 9.3], [9.51, 15.08, 9.88], [6.41, 0.79, 7.87], [13.07, 6.4, 0.84], [14.45, 0.14, 10.54], [14.58, 11.71, 11.92], [2.55, 7.79, 0.51], [1.04, 13.47, 6.9], [10.71, 8.79, 4.93], [6.32, 1.34, 11.3], [9.34, 2.28, 12.82], [8.75, 10.9, 0.21], [12.87, 2.99, 14.25], [12.98, 12.42, 8.69], [11.95, 9.79, 1.88], [11.91, 2.71, 10.5], [3.4, 0.15, 5.52], [2.8, 2.34, 2.88], [0.92, 14.74, 13.77], [0.33, 2.51, 5.74], [4.71, 5.91, 2.77], [14.34, 12.16, 0.28], [8.62, 3.58, 9.27], [11.61, 9.13, 13.68], [11.12, 5.67, 12.77], [5.91, 15.1, 2.78], [0.07, 14.91, 3.63], [3.61, 5.98, 12.53], [12.12, 3.59, 6.97], [6.1, 8.89, 1.03], [2.82, 14.22, 10.32], [9.47, 7.16, 1.02]], "Si": [[2.79, 9.89, 7.22], [4.71, 7.04, 0.79], [5.14, 5.57, 14.18], [1.29, 0.17, 11.58], [2.69, 7.88, 13.45], [14.61, 13.1, 10.11], [11.51, 8.04, 0.48], [11.05, 10.76, 15.21], [11.32, 3.38, 12.61], [1.65, 1.16, 4.45], [9.73, 2.04, 10.56], [4.57, 1.33, 3.95], [1.44, 12.87, 9.08], [12.97, 5.29, 14.05], [7.61, 1.31, 3.46], [6.57, 2.55, 9.35], [13.11, 5.68, 6.95], [7.2, 15.04, 9.81], [12.14, 12.84, 0.09], [13.96, 1.1, 4.89], [14.35, 13.32, 13.54], [8.69, 9.74, 5.41], [11.77, 4.16, 4.78], [13.95, 13.32, 6.81], [8.11, 8.68, 15.18]], "Te": [[0.4, 8.11, 12.44], [9.42, 4.53, 4.0], [5.86, 14.33, 14.11], [0.38, 5.93, 7.29], [7.89, 8.15, 12.73], [4.31, 12.69, 0.48], [2.92, 7.34, 4.08], [13.24, 11.9, 4.84], [7.91, 11.62, 3.89], [7.09, 7.91, 4.8], [6.24, 3.01, 4.73], [8.96, 14.57, 0.77], [4.19, 9.74, 12.72], [8.51, 10.6, 7.77], [12.25, 9.29, 6.87], [15.12, 5.43, 12.78], [11.78, 7.11, 8.53], [2.44, 2.41, 11.83], [2.83, 2.84, 8.22], [5.12, 3.12, 14.94], [12.4, 2.23, 3.28], [7.45, 5.49, 13.23], [6.31, 12.73, 10.1], [7.76, 13.48, 5.93], [0.71, 9.1, 5.95], [2.66, 11.77, 13.74], [0.55, 11.02, 3.97], [0.92, 4.34, 9.52], [4.42, 11.2, 5.82], [4.99, 4.42, 8.93], [8.81, 2.05, 1.33], [3.84, 7.65, 7.75], [8.09, 8.08, 8.84], [8.43, 6.0, 6.21], [11.24, 13.8, 2.21], [2.47, 2.57, 14.61], [3.65, 9.93, 3.49], [7.34, 12.54, 12.63], [9.39, 0.24, 4.92], [5.53, 8.46, 9.78]]}}, "density": {"method": "The volume that VASP's r²SCAN+rVV10 gave after the learned potential's quench.", "known_error": "It was about 4% under the measured density in 32 chalcogenide glasses and films.", "g_per_cm3": 4.04}, "thermal_conductivity": {"method": "Calculated by the harmonic theory of Allen and Feldman, in r²SCAN+rVV10 without spin, by our plane-wave PAW DFT code. That relaxed the cell's atoms again at its volume, to 0.003 eV/Å, and found its force constants by perturbation theory, at 300 eV and Γ. They were interpolated to 4×4×4 wavevectors, with the long-ranged forces of the Born charges. A mode's diffusivity sums its couplings to the others by the heat flux, and we gave that sum's delta function a Gaussian's standard deviation of 0.39 meV, which is four spacings of the lower half of the modes. The modes have Bose–Einstein statistics, and the structure is frozen at every temperature. Anharmonicity, the long free paths of sound waves, any electrons' heat and a film's interfaces are left out.", "known_error": "It usually reads low, and it failed its check on changes. For about 35 chalcogenide glasses and films at room temperature, it gave a median of about 0.75 of the measured value, and 0.6 to 1.15 for eight in ten. Most bulk selenides read about 0.7, as did Ge₂Sb₂Te₅, the best-measured film, while one laboratory's films and two Te-rich glasses mostly read high. It followed the changes among bulk Ge–Ga–Se glasses, but among like tellurides it did worse than assuming none. Other temperatures are unchecked, and many such glasses soften or crystallise below 600 K.", "at_300_k_w_per_m_k": 0.107, "along_x_y_and_z_at_300_k_w_per_m_k": [0.126, 0.108, 0.0885], "by_temperature_w_per_m_k": {"100 K": 0.096, "150 K": 0.101, "200 K": 0.104, "250 K": 0.106, "300 K": 0.107, "400 K": 0.109, "500 K": 0.109, "600 K": 0.11}}, "dielectric_response": {"method": "Perturbation theory in r²SCAN+rVV10 by our DFT code, on one shifted k-point, with the ions' part from the harmonic modes at Γ. One soft mode can dominate that part in a cell.", "known_error": "These weren't checked against measurements, and defect levels in a quenched cell's gap can inflate them. In 99 chalcogenide cells the electronic constant was a median 6% above that of a method in VASP, and the static one 9%.", "electronic_dielectric_constant": 6.53, "static_dielectric_constant": 8.51, "mean_born_charges_e": {"Se": -1.29, "Si": 2.13, "Te": -0.2}}, "run_times": ["r²SCAN+rVV10 relaxation, perturbation theory with a field and Allen–Feldman sums in our DFT code (100 atoms): 2,286 s on 16 vCPUs (AMD EPYC)."]}